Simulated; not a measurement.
{"formula": "CaC2S2O6F6", "space_group": "R-3", "property": "Bader charges", "method": {"name": "r²SCAN+rVV10, with Bader's analysis of the density", "program": "our DFT code", "known_error": "In our tests on over 100 crystals, our DFT code's and VASP's mean charges of an element differed by 0.01 e in the median, and by about 0.3 e at most, in perchlorates, where our DFT code's match a calculation with all the electrons."}, "notes": ["A Bader charge is not an oxidation state: in a salt it's usually smaller, and in an alloy it also counts how the atoms share the space.", "Our own script averages the atoms' charges, and gives any maximum of the density on a bond between two like atoms of a non-metal or metalloid to those atoms.", "The remaining notes are on the crystal's structure and ground state.", "The gap in r²SCAN+rVV10 is typically 20 to 30% too narrow, by our tests."], "values": {"mean_charges_e": {"Ca": 1.7, "C": 1.9, "S": 3.47, "O": -1.41, "F": -0.66}, "mean_basin_volumes_Å3": {"Ca": 11.9, "C": 3.2, "S": 4.9, "O": 18.1, "F": 15.9}}, "structure": {"cell": {"a": 5.236, "c": 31.18}, "sites": [["Ca", "3a", 0, 0, 0], ["C", "6c", 0, 0, 0.2182], ["S", "6c", 0, 0, 0.2773], ["O", "18f", 0.0536, 0.4098, 0.3778], ["F", "18f", 0.0325, 0.254, 0.204]], "relaxed_in": "r²SCAN+rVV10", "starting_structure": "a calculated one from the Materials Cloud three-dimensional crystals database, as copied in the data set Massive Atomic Diversity"}, "ground_state": {"method": "r²SCAN+rVV10", "program": "our DFT code", "energy_above_hull_meV_per_atom": 152, "magnetic_order": "none"}, "notes_on_the_results": {"notes": ["The basins leave out 6% of the cell, where the density is under 0.001 electrons per bohr³."]}, "run_times": {"this_property": ["Our DFT code, r²SCAN+rVV10 single point with Bader charges (17 atoms, 196 k-points): 10 s on 16 vCPUs (AMD EPYC)."]}}